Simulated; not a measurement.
{"formula": "BaPd", "space_group": "Cmcm", "property": "Seebeck coefficient against doping and temperature", "of": {"carriers": "electrons"}, "method": {"name": "Boltzmann equation at a constant relaxation time, on HSE06's bands with spin–orbit coupling, as our own script fitted them to its levels and r²SCAN's", "program": "The DFT code and BoltzTraP2 26.3.1", "known_error": "In our tests on five undoped semimetals at 300 K, it had the wrong sign in two, and missed the measured coefficients by 8 to 79 μV/K, while it gave another, Fe₂VAl, a false gap of about 1 eV. In later tests with the DFT code on ScAs and WSi₂, whose bands overlap by over 1 eV, it had the right signs, and missed their small coefficients by up to 7 μV/K. Our only test on a doped crystal whose bands overlap by over 0.1 eV in r²SCAN was Cu₃SbSe₄, which is really a semiconductor, and there it missed measured coefficients by up to 370 μV/K."}, "notes": ["BoltzTraP2 interpolated the bands from 818 k-points that symmetry leaves distinct, and misses further points near the edges by about 5 meV.", "Each mass is that of one parabolic band with as many electrons and the same conductivity or Seebeck coefficient. Those are of the electrons alone, and count the undoped crystal's own among them.", "The values without an axis are for grains of all orientations side by side.", "While one sign of carrier conducts, the coefficient depends on how the relaxation time changes with energy, and not on its length. The second set of values has scattering in proportion to the density of states, which in doped crystals missed measurements by more, nearly always falling short, and sometimes had the wrong sign. Among undoped semimetals it had the measured sign in CoSi, NbP, NbAs, TaAs and ScAs, but on r²SCAN's bands not in Fe₂VAl.", "Doping only moves the Fermi level in the static crystal's bands, which is crude at 10²¹ per cm³. Phonon drag and polarons are left out, and whether the crystal can be so doped or so heated isn't calculated.", "The remaining notes are on the crystal's structure and ground state.", "A real form can lie above another if it is made at high pressure or temperature. DFT can also misrank two forms, as r²SCAN puts rutile above anatase, and hcp Co above bcc."], "caution": "Some of these results are doubtful; see the notes after them.", "values": {"seebeck_coefficient_microvolt_per_K": null}, "structure": {"cell": {"a": 4.426, "b": 11.829, "c": 4.679}, "sites": [["Ba", "4c", 0, 0.1376, 0.25], ["Pd", "4c", 0, 0.431, 0.25]], "relaxed_in": "r²SCAN", "starting_structure": "a calculated one from the Materials Project"}, "ground_state": {"method": "r²SCAN", "program": "dft", "energy_above_hull_meV_per_atom": 9, "magnetic_order": "none"}, "notes_on_the_results": {"notes": ["The fit to HSE06's levels misses by more than our check allows. So the figures are only a guide, and aren't counted as this crystal's values.", "The bands are r²SCAN's, corrected by a fit to HSE06's own levels at 86 k-points. Near the edges the fit misses a point that is left out of it by about 43 meV, on average.", "The bands have an overlap of 0.23 eV, against an overlap of 0.25 eV in r²SCAN with spin–orbit coupling. A narrow gap or an overlap can change much with the method, and these results with it.", "Within 0.3 eV of their bottom, the conduction bands have minima at a point near k = (0.46, 0, 0.19) (4 valleys), at a point near k = (0.33, 0, 0) (2 valleys, 0.01 eV higher), at a point near k = (0.2, 0.99, 0.38) (4 valleys, 0.20 eV higher) and at a point near k = (0.41, 0.99, 0) (2 valleys, 0.29 eV higher). Here k is in the reciprocal axes of the conventional cell. Near the valence band's top the fit misses one of HSE06's own levels by 30 meV. Valleys with a barrier of under 15 meV between them count as one.", "If the real crystal has a gap, even HSE06 may leave it too narrow or closed, since the structure was relaxed without one, which can move the bonds that set it.", "The undoped crystal's own electrons and holes change the coefficient by 10 μV/K or more up to 10²⁰ per cm³ at 300 K, up to 10²⁰ at 600 K and up to 10²¹ at 900 K, and the second set's often at heavier doping and lower temperature too. Those values, of which some even have their sign reversed, hang on the overlap, and on giving electrons and holes the same relaxation time.", "The undoped values hang on the overlap, and the coefficient above all on the assumption that electrons and holes have the same relaxation time. At 300, 600 and 900 K the two sets disagree even in its sign, so the bands alone don't settle it.", "The highest power factor is sought among the dopings of 10¹⁷ to 10²¹ per cm³ that give the coefficient the carriers' own sign, and leave the Fermi level within 0.5 eV of the overlap. At 900 K it is still rising at one of those limits. At 300, 600 and 900 K its coefficient is under 100 μV/K in size, so the carriers' own conduction of heat would leave a poor thermoelectric.", "The remaining notes are on the crystal's structure and ground state.", "The crystal lies 9 meV per atom above another structure of this formula, one from the Materials Project in space group P6_3/mmc."]}, "run_times": {"this_property": ["r²SCAN+SOC single point with band energies, 11 runs (4 atoms, 480 k-points): from 9 s (bands at 14 k-points) to 23 s (bands at 133 k-points) on 16 vCPUs (AMD EPYC), summing to 2.9 min.", "Gaussian-process model of a hybrid's correction to the bands, 5 runs: 2 s each on 4 vCPUs (Intel Xeon), summing to 10 s.", "HSE06+SOC single point with band energies, 4 runs (4 atoms, 75 k-points, light settings): from 62 s to 88 s (both of those: bands at 16 k-points) on 16 vCPUs (AMD EPYC), summing to 4.8 min.", "BoltzTraP2, band interpolation and Boltzmann transport (4 atoms, 5 bands, 818 irreducible k-points): 35 s on 4 vCPUs (Intel Xeon).", "BoltzTraP2, band interpolation and search for valleys (4 atoms, 5 bands, 818 irreducible k-points): 31 s on 4 vCPUs (Intel Xeon).", "Together these used 2.2 vCPU-hours."]}}